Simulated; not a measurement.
{"series": "Ions by the loss of F from MHF3, in the gas", "what_changes": "the central atom, M", "about": "These values are gathered from the members' own records, and the series may have further members that aren't given here. A pair of members is compared in the methods that have both. The methods disagree on it if two put it in opposite orders, each by more than any stated margin, and it's otherwise too close to tell if one is within that margin. Signs are counted likewise. A percentage is null where the mean size is within the margin. Agreement between methods doesn't show that they're right.", "quantities": [{"quantity": "the threshold at 0 K of dissociative attachment, with the electron on what is lost, in eV", "methods_and_checks": ["A threshold is the least energy that an electron has to bring for the parts at rest, with no barrier or resonance calculated, and a negative one means that the step gives out energy. Single points in PySCF, in a triple-zeta basis with diffuse functions (quadruple zeta for CCSD(T)), on ωB97X-D3(BJ) structures, with a shared spin–orbit shift and, unless the value is vertical, zero-point energy. A member may never have been made. Each ion has the lowest form that any start reached. Other isomers weren't searched for, and may lie lower. Thresholds of attachment aren't checked against measurements."], "members": [{"member": "e⁻ + TiHF3 → TiHF2 + F⁻", "ωB97M-V": 2.48, "PBE0-D3(BJ)": 2.6, "r²SCAN-D4": 2.93, "B2GP-PLYP-D3(BJ)": 2.58, "CCSD(T)": 2.68}, {"member": "e⁻ + ZrHF3 → ZrHF2 + F⁻", "ωB97M-V": 3.49, "PBE0-D3(BJ)": 3.48, "r²SCAN-D4": 3.55, "B2GP-PLYP-D3(BJ)": 3.48, "CCSD(T)": 3.53}, {"member": "e⁻ + HfHF3 → HfHF2 + F⁻", "ωB97M-V": 3.8, "PBE0-D3(BJ)": 3.75, "r²SCAN-D4": 3.82, "B2GP-PLYP-D3(BJ)": 3.77, "CCSD(T)": 3.81}, {"member": "e⁻ + TaHF3 → TaHF2 + F⁻", "note": "The singlet of TaHF2 lies too close to its triplet to be sure of its spin.", "ωB97M-V": 2.69, "PBE0-D3(BJ)": 2.66, "r²SCAN-D4": 2.82, "B2GP-PLYP-D3(BJ)": 2.67, "CCSD(T)": 2.64}, {"member": "e⁻ + MoHF3 → MoHF2 + F⁻", "ωB97M-V": 1.84, "PBE0-D3(BJ)": 1.88, "r²SCAN-D4": 2.07, "B2GP-PLYP-D3(BJ)": 1.84, "CCSD(T)": 1.83}, {"member": "e⁻ + WHF3 → WHF2 + F⁻", "note": "The doublet of WHF2 lies too close to its quartet to be sure of its spin.", "ωB97M-V": 2.27, "PBE0-D3(BJ)": 2.23, "r²SCAN-D4": 2.38, "B2GP-PLYP-D3(BJ)": 2.23, "CCSD(T)": 2.18}, {"member": "e⁻ + RuHF3 → RuHF2 + F⁻", "note": "The methods disagree on the spin of RuHF3: the triplet is lower in PBE0-D3(BJ) and r²SCAN-D4, by up to 0.10 eV. The relaxed RuHF3 is taken as the singlet in every method.", "ωB97M-V": -0.14, "PBE0-D3(BJ)": -0.19, "r²SCAN-D4": 0.01, "B2GP-PLYP-D3(BJ)": -0.24, "CCSD(T)": -0.23}, {"member": "e⁻ + IrHF3 → IrHF2 + F⁻", "ωB97M-V": -0.51, "PBE0-D3(BJ)": -0.42, "r²SCAN-D4": -0.26, "B2GP-PLYP-D3(BJ)": -0.58, "CCSD(T)": -0.61}, {"member": "e⁻ + CHF3 → CHF2 + F⁻", "ωB97M-V": 2.11, "PBE0-D3(BJ)": 2.06, "r²SCAN-D4": 1.99, "B2GP-PLYP-D3(BJ)": 1.96, "CCSD(T)": 2.08}, {"member": "e⁻ + SiHF3 → SiHF2 + F⁻", "ωB97M-V": 3.66, "PBE0-D3(BJ)": 3.5, "r²SCAN-D4": 3.54, "B2GP-PLYP-D3(BJ)": 3.59, "CCSD(T)": 3.72}, {"member": "e⁻ + GeHF3 → GeHF2 + F⁻", "ωB97M-V": 2.07, "PBE0-D3(BJ)": 2.06, "r²SCAN-D4": 2.08, "B2GP-PLYP-D3(BJ)": 2.12, "CCSD(T)": 2.25}], "agreement": {"margin": 0.05, "all methods": {"on_each_member's_sign": {"agree": 10, "disagree": 0, "too_close_to_tell": 1}, "on_each_pair's_order": {"agree": 49, "disagree": 3, "too_close_to_tell": 3}}, "PBE0-D3(BJ) against ωB97M-V": {"on_each_member's_sign": {"agree": 11, "disagree": 0}, "on_each_pair's_order": {"agree": 53, "disagree": 0, "too_close_to_tell": 2}, "mean_difference": -0.0136, "mean_absolute_difference_as_percent_of_the_mean_size": 2.6, "mean_absolute_difference_in_changes_between_members_as_percent_of_their_mean_size": 5.4}, "r²SCAN-D4 against ωB97M-V": {"on_each_member's_sign": {"agree": 10, "disagree": 0, "too_close_to_tell": 1}, "on_each_pair's_order": {"agree": 50, "disagree": 2, "too_close_to_tell": 3}, "mean_difference": 0.106, "mean_absolute_difference_as_percent_of_the_mean_size": 6.6, "mean_absolute_difference_in_changes_between_members_as_percent_of_their_mean_size": 12.3}, "B2GP-PLYP-D3(BJ) against ωB97M-V": {"on_each_member's_sign": {"agree": 11, "disagree": 0}, "on_each_pair's_order": {"agree": 54, "disagree": 0, "too_close_to_tell": 1}, "mean_difference": -0.0309, "mean_absolute_difference_as_percent_of_the_mean_size": 2.6, "mean_absolute_difference_in_changes_between_members_as_percent_of_their_mean_size": 5.1}, "CCSD(T) against ωB97M-V": {"on_each_member's_sign": {"agree": 11, "disagree": 0}, "on_each_pair's_order": {"agree": 52, "disagree": 1, "too_close_to_tell": 2}, "mean_difference": 0.0109, "mean_absolute_difference_as_percent_of_the_mean_size": 3.4, "mean_absolute_difference_in_changes_between_members_as_percent_of_their_mean_size": 7.5}}}, {"quantity": "the threshold at 0 K of dissociative ionisation, in eV", "methods_and_checks": ["A threshold is the least energy that an electron has to bring for the parts at rest, with no barrier or resonance calculated, and a negative one means that the step gives out energy. Single points in PySCF, in a triple-zeta basis with diffuse functions (quadruple zeta for CCSD(T)), on ωB97X-D3(BJ) structures, with a shared spin–orbit shift and, unless the value is vertical, zero-point energy. A member may never have been made. Each ion has the lowest form that any start reached. Other isomers weren't searched for, and may lie lower. The check that follows covers only the members that are marked as within it. On 16 measured thresholds of dissociative ionisation (of halomethanes, three hydrides and three carbonyls), ωB97M-V is off by a mean of 0.25 eV (2.1%), which passes the limit of 3% that was set beforehand, as do its trends."], "members": [{"member": "e⁻ + TiHF3 → TiHF2⁺ + F + 2 e⁻", "ωB97M-V": 14.86, "PBE0-D3(BJ)": 14.8, "r²SCAN-D4": 14.94, "B2GP-PLYP-D3(BJ)": 14.93, "CCSD(T)": 14.99}, {"member": "e⁻ + ZrHF3 → ZrHF2⁺ + F + 2 e⁻", "ωB97M-V": 14.52, "PBE0-D3(BJ)": 14.41, "r²SCAN-D4": 14.51, "B2GP-PLYP-D3(BJ)": 14.56, "CCSD(T)": 14.6}, {"member": "e⁻ + HfHF3 → HfHF2⁺ + F + 2 e⁻", "ωB97M-V": 14.79, "PBE0-D3(BJ)": 14.67, "r²SCAN-D4": 14.83, "B2GP-PLYP-D3(BJ)": 14.82, "CCSD(T)": 14.84}, {"member": "e⁻ + TaHF3 → TaHF2⁺ + F + 2 e⁻", "ωB97M-V": 14.14, "PBE0-D3(BJ)": 14.05, "r²SCAN-D4": 14.21, "B2GP-PLYP-D3(BJ)": 14.12, "CCSD(T)": 14.14}, {"member": "e⁻ + MoHF3 → MoHF2⁺ + F + 2 e⁻", "ωB97M-V": 14.21, "PBE0-D3(BJ)": 14.14, "r²SCAN-D4": 14.25, "B2GP-PLYP-D3(BJ)": 14.18, "CCSD(T)": 14.18}, {"member": "e⁻ + WHF3 → WHF2⁺ + F + 2 e⁻", "ωB97M-V": 13.81, "PBE0-D3(BJ)": 13.68, "r²SCAN-D4": 13.79, "B2GP-PLYP-D3(BJ)": 13.73, "CCSD(T)": 13.71}, {"member": "e⁻ + RuHF3 → RuHF2⁺ + F + 2 e⁻", "note": "The methods disagree on the spin of RuHF3: the triplet is lower in PBE0-D3(BJ) and r²SCAN-D4, by up to 0.10 eV. The relaxed RuHF3 is taken as the singlet in every method.", "ωB97M-V": 13.77, "PBE0-D3(BJ)": 13.57, "r²SCAN-D4": 13.63, "B2GP-PLYP-D3(BJ)": 13.69, "CCSD(T)": 13.76}, {"member": "e⁻ + IrHF3 → IrHF2⁺ + F + 2 e⁻", "ωB97M-V": 13.25, "PBE0-D3(BJ)": 13.09, "r²SCAN-D4": 13.22, "B2GP-PLYP-D3(BJ)": 13.18, "CCSD(T)": 13.19}, {"member": "e⁻ + CHF3 → CHF2⁺ + F + 2 e⁻", "note": "It's within the check.", "ωB97M-V": 14.04, "PBE0-D3(BJ)": 14.07, "r²SCAN-D4": 14.1, "B2GP-PLYP-D3(BJ)": 14.02, "CCSD(T)": 14.1}, {"member": "e⁻ + SiHF3 → SiHF2⁺ + F + 2 e⁻", "ωB97M-V": 15.27, "PBE0-D3(BJ)": 15.23, "r²SCAN-D4": 15.37, "B2GP-PLYP-D3(BJ)": 15.3, "CCSD(T)": 15.41}, {"member": "e⁻ + GeHF3 → GeHF2⁺ + F + 2 e⁻", "ωB97M-V": 14.37, "PBE0-D3(BJ)": 14.31, "r²SCAN-D4": 14.46, "B2GP-PLYP-D3(BJ)": 14.42, "CCSD(T)": 14.51}], "agreement": {"margin": 0.05, "all methods": {"on_each_member's_sign": {"agree": 11, "disagree": 0}, "on_each_pair's_order": {"agree": 51, "disagree": 0, "too_close_to_tell": 4}}, "PBE0-D3(BJ) against ωB97M-V": {"on_each_member's_sign": {"agree": 11, "disagree": 0}, "on_each_pair's_order": {"agree": 53, "disagree": 0, "too_close_to_tell": 2}, "mean_difference": -0.0918, "mean_absolute_difference_as_percent_of_the_mean_size": 0.7, "mean_absolute_difference_in_changes_between_members_as_percent_of_their_mean_size": 10.8}, "r²SCAN-D4 against ωB97M-V": {"on_each_member's_sign": {"agree": 11, "disagree": 0}, "on_each_pair's_order": {"agree": 52, "disagree": 0, "too_close_to_tell": 3}, "mean_difference": 0.0255, "mean_absolute_difference_as_percent_of_the_mean_size": 0.4, "mean_absolute_difference_in_changes_between_members_as_percent_of_their_mean_size": 11.6}, "B2GP-PLYP-D3(BJ) against ωB97M-V": {"on_each_member's_sign": {"agree": 11, "disagree": 0}, "on_each_pair's_order": {"agree": 54, "disagree": 0, "too_close_to_tell": 1}, "mean_difference": -0.00727, "mean_absolute_difference_as_percent_of_the_mean_size": 0.3, "mean_absolute_difference_in_changes_between_members_as_percent_of_their_mean_size": 9.5}, "CCSD(T) against ωB97M-V": {"on_each_member's_sign": {"agree": 11, "disagree": 0}, "on_each_pair's_order": {"agree": 52, "disagree": 0, "too_close_to_tell": 3}, "mean_difference": 0.0364, "mean_absolute_difference_as_percent_of_the_mean_size": 0.5, "mean_absolute_difference_in_changes_between_members_as_percent_of_their_mean_size": 14.6}}}, {"quantity": "the threshold at 0 K of dissociative attachment, with the electron on what remains, in eV", "methods_and_checks": ["A threshold is the least energy that an electron has to bring for the parts at rest, with no barrier or resonance calculated, and a negative one means that the step gives out energy. Single points in PySCF, in a triple-zeta basis with diffuse functions (quadruple zeta for CCSD(T)), on ωB97X-D3(BJ) structures, with a shared spin–orbit shift and, unless the value is vertical, zero-point energy. A member may never have been made. Each ion has the lowest form that any start reached. Other isomers weren't searched for, and may lie lower. Thresholds of attachment aren't checked against measurements."], "members": [{"member": "e⁻ + TiHF3 → TiHF2⁻ + F", "ωB97M-V": 4.68, "PBE0-D3(BJ)": 4.67, "r²SCAN-D4": 5.16, "B2GP-PLYP-D3(BJ)": 4.87, "CCSD(T)": 4.96}, {"member": "e⁻ + ZrHF3 → ZrHF2⁻ + F", "ωB97M-V": 6.01, "PBE0-D3(BJ)": 5.9, "r²SCAN-D4": 5.98, "B2GP-PLYP-D3(BJ)": 6.02, "CCSD(T)": 5.95}, {"member": "e⁻ + HfHF3 → HfHF2⁻ + F", "ωB97M-V": 6.27, "PBE0-D3(BJ)": 6.17, "r²SCAN-D4": 6.38, "B2GP-PLYP-D3(BJ)": 6.25, "CCSD(T)": 6.15}, {"member": "e⁻ + TaHF3 → TaHF2⁻ + F", "ωB97M-V": 5.18, "PBE0-D3(BJ)": 5.14, "r²SCAN-D4": 5.36, "B2GP-PLYP-D3(BJ)": 5.17, "CCSD(T)": 5.02}, {"member": "e⁻ + MoHF3 → MoHF2⁻ + F", "ωB97M-V": 3.85, "PBE0-D3(BJ)": 3.77, "r²SCAN-D4": 4.06, "B2GP-PLYP-D3(BJ)": 3.87, "CCSD(T)": 3.78}, {"member": "e⁻ + WHF3 → WHF2⁻ + F", "note": "The singlet of WHF2⁻ lies too close to its triplet to be sure of its spin.", "ωB97M-V": 4.41, "PBE0-D3(BJ)": 4.44, "r²SCAN-D4": 4.63, "B2GP-PLYP-D3(BJ)": 4.42, "CCSD(T)": 4.3}, {"member": "e⁻ + RuHF3 → RuHF2⁻ + F", "note": "The methods disagree on the spin of RuHF3: the triplet is lower in PBE0-D3(BJ) and r²SCAN-D4, by up to 0.10 eV. The relaxed RuHF3 is taken as the singlet in every method.", "ωB97M-V": 1.17, "PBE0-D3(BJ)": 1.18, "r²SCAN-D4": 1.48, "B2GP-PLYP-D3(BJ)": 1.17, "CCSD(T)": 1.12}, {"member": "e⁻ + IrHF3 → IrHF2⁻ + F", "ωB97M-V": 0.39, "PBE0-D3(BJ)": 0.49, "r²SCAN-D4": 0.83, "B2GP-PLYP-D3(BJ)": 0.34, "CCSD(T)": 0.29}, {"member": "e⁻ + CHF3 → CHF2⁻ + F", "ωB97M-V": 4.69, "PBE0-D3(BJ)": 4.81, "r²SCAN-D4": 4.8, "B2GP-PLYP-D3(BJ)": 4.72, "CCSD(T)": 4.72}, {"member": "e⁻ + SiHF3 → SiHF2⁻ + F", "ωB97M-V": 5.18, "PBE0-D3(BJ)": 5.11, "r²SCAN-D4": 5.31, "B2GP-PLYP-D3(BJ)": 5.34, "CCSD(T)": 5.36}, {"member": "e⁻ + GeHF3 → GeHF2⁻ + F", "ωB97M-V": 2.74, "PBE0-D3(BJ)": 2.74, "r²SCAN-D4": 2.86, "B2GP-PLYP-D3(BJ)": 2.89, "CCSD(T)": 2.96}], "agreement": {"margin": 0.05, "all methods": {"on_each_member's_sign": {"agree": 11, "disagree": 0}, "on_each_pair's_order": {"agree": 53, "disagree": 1, "too_close_to_tell": 1}}, "PBE0-D3(BJ) against ωB97M-V": {"on_each_member's_sign": {"agree": 11, "disagree": 0}, "on_each_pair's_order": {"agree": 53, "disagree": 0, "too_close_to_tell": 2}, "mean_difference": -0.0136, "mean_absolute_difference_as_percent_of_the_mean_size": 1.5, "mean_absolute_difference_in_changes_between_members_as_percent_of_their_mean_size": 4.2}, "r²SCAN-D4 against ωB97M-V": {"on_each_member's_sign": {"agree": 11, "disagree": 0}, "on_each_pair's_order": {"agree": 53, "disagree": 0, "too_close_to_tell": 2}, "mean_difference": 0.207, "mean_absolute_difference_as_percent_of_the_mean_size": 5.3, "mean_absolute_difference_in_changes_between_members_as_percent_of_their_mean_size": 8.0}, "B2GP-PLYP-D3(BJ) against ωB97M-V": {"on_each_member's_sign": {"agree": 11, "disagree": 0}, "on_each_pair's_order": {"agree": 53, "disagree": 0, "too_close_to_tell": 2}, "mean_difference": 0.0445, "mean_absolute_difference_as_percent_of_the_mean_size": 1.5, "mean_absolute_difference_in_changes_between_members_as_percent_of_their_mean_size": 4.2}, "CCSD(T) against ωB97M-V": {"on_each_member's_sign": {"agree": 11, "disagree": 0}, "on_each_pair's_order": {"agree": 53, "disagree": 0, "too_close_to_tell": 2}, "mean_difference": 0.00364, "mean_absolute_difference_as_percent_of_the_mean_size": 3.1, "mean_absolute_difference_in_changes_between_members_as_percent_of_their_mean_size": 8.0}}}]}